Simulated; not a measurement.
{"formula": "Ca7IrN6", "space_group": "Ibam", "property": "Mössbauer parameters", "of": {"nucleus": "193Ir"}, "method": {"name": "r²SCAN", "program": "dft", "known_error": "These runs use the DFT code's usual PAW data, as the ground state did."}, "notes": ["The hyperfine field rests on the calculated magnetic order, leaves out its orbital and dipolar parts, which can be as large, and isn't given as a value. It has hardly been tested at this nucleus, and may be several times off.", "Spin–orbit coupling is left out, which can move the gradients at and beside Ir. In our tests it moved some heavy elements' by next to nothing, and Bi's in Bi₂Se₃ by over half.", "The gradients are those of the magnetic state, whose order, uneven filling of the orbitals or slight distortion can give a site a gradient or an asymmetry that the structure's symmetry forbids.", "The gradient at Ir depends on how its open d shell is filled, which spin–orbit coupling, left out here, can change. In our tests on four salts of Fe with nearly degenerate d orbitals, the splittings were mostly 1.6 to 3 times too large.", "The remaining notes are on the crystal's structure and ground state.", "With spin–orbit coupling a gap in r²SCAN is usually too narrow, so it needn't be nearer the real one than the gap without.", "The magnetic orders were compared without spin–orbit coupling, which is strong on Ir, and can change which is lowest.", "r²SCAN can choose the wrong magnetic order, or give one to a crystal that really has none."], "caution": "The crystal's structure or ground state is in some doubt; see the notes after the results.", "values": {"sites": {"Ir": {"isomer_shift_mm_per_s": 1.22, "quadrupole_splitting_mm_per_s": 4.69, "Vzz_1e21_V_per_m2": 30.3, "asymmetry": 0.15, "Vzz_axis": "along c", "contact_hyperfine_field_T": null}}}, "structure": {"cell": {"a": 6.366, "b": 11.666, "c": 12.074}, "sites": [["Ca", "4a", 0, 0, 0.25], ["Ca", "8j", 0.2238, 0.0461, 0], ["Ca", "16k", 0.127, 0.2799, 0.1307], ["Ir", "4b", 0.5, 0, 0.25], ["N", "8j", 0.1074, 0.8502, 0], ["N", "16k", 0.203, 0.3828, 0.3032]], "relaxed_in": "r²SCAN", "starting_structure": "a calculated one from the Materials Project"}, "ground_state": {"method": "r²SCAN", "program": "dft", "energy_above_hull_meV_per_atom": 86, "magnetic_order": "antiferromagnetic"}, "notes_on_the_results": {"notes": ["The parameters are for atoms at rest. Velocities are for the γ ray of 73 keV. The splitting has the sign of eQVzz, for the ground level's tabulated quadrupole moment Q of +751 mb (Stone, IAEA, INDC(NDS)-0833, 2021).", "At Ir the calculation gives a contact hyperfine field of size 45.8 T.", "By Löwdin's projections in the DFT code, Ir's d orbitals hold 7.27 electrons, and dxy + dx²−y² − (dxz + dyz)/2 − dz² is −0.58, with z along the axis of Vzz. These counts move charge from anions to cations, so they compare only between sites with like neighbours, and to about 0.03 electron. A positive imbalance makes Vzz more positive, but uneven p orbitals, which aren't counted, often outweigh it.", "The isomer shift is against Ir metal, from the density at the nucleus by a straight line that is fitted to the measured shifts of 7 sites. So few sites make the known error itself unsure, and five of them are complex ions, which we calculated in salts of our own choice.", "The remaining notes are on the crystal's structure and ground state.", "In its magnetic order, a distortion shifts atoms by up to 0.01 Å, which is averaged out in the structure that is given.", "The ground state's band edges weren't searched for again with spin–orbit coupling, so its gap with that may be too wide.", "Without a U, the gap in r²SCAN of a compound with moments on an open d shell can be several times too narrow."]}, "run_times": {"this_property": ["r²SCAN single point with electric field gradients (56 atoms, 45 k-points, spin-polarised): 66 s on 16 vCPUs (Intel Xeon).", "r²SCAN single point (56 atoms, 45 k-points, spin-polarised): 78 s on 16 vCPUs (AMD EPYC).", "Together these used 38 vCPU-minutes."]}}